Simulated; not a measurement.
{"material": "amorphous SiO₂/largely crystalline HfO₂ with an oxide layer of 50% Al and 50% B", "family": "dipole layers between amorphous silica and largely crystalline hafnia", "design": {"dopant": "Al", "codopant": "B", "share": 50}, "added_cations_1e14_per_cm2": {"Al": 3.63, "B": 3.63}, "method": "Learned potentials made this structure. NEP89 quenched the two films, and PET-MAD relaxed them, and then, with every mass set to 25 u, melted the middle of the stack at 5000 K, held it at 3200 K for 4.5 ps, cooled it to 1400 K in 9 ps and then to 100 K, and relaxed it. r²SCAN at 500 eV (PAW, Γ point, dipole correction) then relaxed it for up to 12 steps, towards 0.12 eV/Å. Atoms tagged 0 stayed where the potentials put them, and those tagged 2 moved as one body. The undoped stacks' and crystalline oxides' values were calculated beforehand in the DFT code, with the same PAW files. A threshold shift is the vacuum step of a blank, which is the same stack with a layer of HfO₂, less this stack's.", "check_against_measurements": "This method missed its check: for six elements, differences between mean shifts were 0.32 V off, where 0.25 was allowed and predicting no change gives 0.44. That supports a large change's direction, and not its size. The other quantities are unchecked. Measured with Al alone, in other stacks: +40 mV for each 10¹⁴/cm² (Suarez-Segovia et al., IEEE Electron Device Letters), and +0.12 V for 0.56 nm of its oxide (Zheng et al., IEEE Transactions on Electron Devices, 2022). No measured shift was compared for B.", "limits": "There is no silicon channel, gate metal or fixed charge, and the layer was put at the interface by hand. The potentials have no explicit long-range electrostatics. PET-MAD's energies favour large dipoles more than r²SCAN's do, so it probably exaggerates differences between layers. The slab's free faces can set its gap. The melt's height is fixed by an assumed volume for each oxide, which the added thickness mostly repeats.", "note": "This is one small glass. Its step scatters from glass to glass by 0.6 to 1.2 V, depending on the layer, so only the mean of many is a prediction. A state's shares are as the DFT code divides it among the atoms, and another division would give other shares.", "zero_of_the_shifts": "The blank only adds HfO₂ to HfO₂, which should shift nothing, yet its vacuum step lies 0.26 ± 0.05 V from that of the stack with no layer, for an unknown cause. So the zero of these shifts is unsure by about that much, and those from the blank were mostly more negative than the measured ones.", "threshold_shift_of_all_cells_V": {"mean": 0.003, "standard_error": 0.094, "cells": 128, "mean_from_the_stack_with_no_layer": 0.268}, "r2SCAN": {"vacuum_step_hafnia_less_silica_eV": -3.082, "slab_gap_eV": 2.093, "highest_filled_state_shares": {"Si": 0.07, "O": 0.93, "Hf": 0.0, "B": 0.0, "Al": 0.0}, "lowest_empty_state_shares": {"Si": 0.0, "O": 0.39, "Hf": 0.6, "B": 0.0, "Al": 0.0}, "threshold_shift_V": 1.481, "largest_force_left_eV_per_angstrom": 0.086, "dopants": {"Al": {"effective_coordination_number": 4.09, "oxygen_bond_angstrom": 1.782, "share_of_its_oxygens_on_Si": 0.67, "share_of_its_oxygens_on_Hf": 0.27}, "B": {"effective_coordination_number": 2.89, "oxygen_bond_angstrom": 1.367, "share_of_its_oxygens_on_Si": 0.42, "share_of_its_oxygens_on_Hf": 0.42}}, "Si_O_Si_bridges": 39, "oxygens_on_one_Si": 18, "O_O_bonds": 0}, "structure_from_the_learned_potentials": {"cell_angstrom": [10.5, 10.5, 28.0], "elements": "Si Si Si Si O Si O O O O O O O O Si O Si O O O O Si Si O Si O Si Si O Si O Si O O Si O O Si Si O Si O O O Si O Si O O O O O O O O Si O O O Si O O O O O O Si O O O Si O O O O Hf Hf Hf O O Hf O Hf O Hf O O Hf O O Hf Hf O O Hf Hf O O Hf Hf O O O O Hf O O Hf O Hf O O Hf O O O O O O O Hf O O O O Hf Hf O O O O O Hf Hf O O O O O O O O Hf Hf B O O O O O Al O O B Al O Al B O O O B Al O", "tags": "10110101010010101001100110010000001010010001110011011111001011010101111012222222211112211112212111111122111221212121221211121121221112221212222211111111111111111111", "positions_angstrom": [[3.948, 10.364, 11.106], [0.029, 0.477, 6.045], [5.118, 3.371, 12.244], [1.453, 0.996, 9.706], [0.359, 4.674, 5.406], [9.598, 2.669, 10.846], [9.82, 3.483, 7.428], [9.001, 1.399, 11.614], [0.684, 6.24, 7.616], [7.094, 10.212, 11.98], [0.181, 1.954, 5.394], [3.672, 9.9, 7.698], [2.924, 6.717, 10.117], [10.15, 7.222, 5.417], [4.512, 3.939, 9.384], [7.643, 7.976, 5.495], [10.303, 6.204, 8.955], [6.54, 6.491, 7.293], [8.519, 3.264, 5.125], [6.37, 9.486, 7.618], [5.898, 8.603, 17.206], [5.299, 6.483, 8.305], [2.772, 0.63, 7.096], [3.629, 3.026, 12.741], [8.523, 10.377, 11.326], [7.267, 3.893, 7.348], [9.726, 9.904, 8.566], [2.138, 5.393, 10.636], [4.418, 3.445, 7.797], [9.18, 8.419, 5.922], [9.658, 9.838, 5.246], [4.358, 3.107, 6.226], [4.987, 6.878, 5.214], [2.139, 1.494, 8.324], [1.524, 5.618, 13.84], [1.559, 10.446, 6.254], [8.803, 6.337, 11.92], [0.732, 6.16, 5.986], [6.57, 6.749, 5.705], [4.819, 7.901, 9.194], [3.713, 6.039, 5.877], [9.44, 8.628, 7.541], [3.912, 6.239, 7.481], [5.232, 3.121, 10.604], [5.109, 9.66, 8.464], [6.848, 7.422, 15.114], [8.556, 4.02, 8.302], [9.779, 0.637, 7.49], [4.522, 0.22, 12.532], [10.342, 5.772, 13.889], [2.232, 6.563, 5.484], [0.512, 2.216, 10.22], [5.417, 5.315, 9.387], [0.658, 5.267, 9.996], [8.565, 3.209, 9.704], [9.232, 5.08, 12.803], [7.074, 5.351, 5.054], [8.817, 5.601, 8.626], [4.115, 7.858, 15.217], [9.993, 3.36, 5.817], [10.168, 7.589, 9.757], [2.581, 0.683, 10.806], [3.708, 4.437, 5.529], [0.641, 10.112, 9.38], [3.584, 1.677, 6.138], [9.074, 7.916, 16.827], [7.146, 3.866, 5.723], [3.021, 4.201, 9.999], [4.987, 0.01, 9.848], [8.573, 10.066, 9.706], [5.499, 7.577, 15.986], [5.812, 2.971, 5.493], [0.758, 2.661, 19.164], [0.717, 6.551, 22.893], [7.72, 6.55, 22.886], [4.22, 10.432, 21.415], [5.969, 2.596, 22.516], [7.719, 10.433, 21.417], [5.969, 4.067, 21.123], [9.471, 6.595, 20.93], [9.468, 2.596, 22.522], [2.196, 0.41, 17.088], [8.454, 6.262, 15.437], [7.845, 5.298, 19.118], [0.725, 9.444, 17.228], [5.97, 6.594, 20.93], [9.47, 4.067, 21.131], [4.228, 4.411, 17.214], [3.956, 8.107, 19.098], [4.246, 5.494, 19.243], [7.751, 9.394, 17.591], [7.72, 5.181, 21.412], [7.715, 3.744, 22.943], [2.755, 3.054, 17.708], [0.72, 5.183, 21.418], [7.88, 3.909, 17.577], [5.742, 3.324, 18.02], [7.645, 7.907, 18.994], [0.86, 4.091, 17.732], [2.424, 1.404, 18.836], [2.383, 5.473, 17.297], [4.579, 3.718, 15.367], [2.466, 1.347, 20.933], [2.468, 9.32, 21.132], [9.583, 1.475, 18.815], [0.79, 0.098, 19.202], [1.9, 4.299, 14.66], [0.717, 10.434, 21.418], [5.971, 1.344, 20.932], [5.6, 7.132, 18.914], [2.465, 6.598, 20.934], [7.884, 2.557, 19.114], [4.219, 5.182, 21.414], [8.135, 4.744, 13.95], [4.221, 6.548, 22.888], [9.5, 9.268, 12.011], [9.468, 9.318, 21.126], [4.22, 3.741, 22.941], [4.279, 0.681, 19.213], [5.97, 9.316, 21.126], [6.112, 1.527, 18.855], [7.675, 0.06, 19.292], [9.664, 2.906, 17.285], [0.718, 1.301, 22.893], [0.635, 5.402, 19.245], [9.354, 6.745, 18.719], [2.469, 2.595, 22.518], [9.473, 0.014, 17.359], [7.718, 8.992, 22.943], [0.716, 8.993, 22.944], [0.998, 10.13, 15.325], [5.662, 4.7, 12.999], [2.399, 6.9, 18.739], [2.468, 7.846, 22.52], [4.22, 8.99, 22.942], [0.719, 3.744, 22.946], [6.726, 0.729, 17.067], [7.719, 1.301, 22.892], [0.595, 7.917, 18.707], [4.218, 1.299, 22.887], [2.469, 4.068, 21.129], [9.468, 1.347, 20.936], [5.969, 7.844, 22.516], [9.468, 7.845, 22.516], [1.905, 0.589, 15.655], [9.556, 5.409, 17.068], [6.212, 2.384, 13.058], [1.929, 5.546, 12.258], [9.776, 3.816, 11.999], [6.531, 0.371, 14.78], [3.151, 3.064, 14.393], [2.243, 8.02, 16.736], [2.028, 6.971, 14.582], [2.782, 7.616, 15.524], [9.499, 7.752, 11.297], [5.149, 6.309, 17.012], [6.117, 0.597, 13.084], [6.787, 1.257, 15.744], [7.129, 2.587, 15.656], [7.106, 5.034, 16.105], [3.535, 8.763, 11.05], [3.721, 7.788, 10.17], [6.459, 3.812, 14.397], [2.463, 1.59, 15.003]]}, "structure_after_r2SCAN": {"cell_angstrom": [10.5, 10.5, 28.0], "elements": "Si Si Si Si O Si O O O O O O O O Si O Si O O O O Si Si O Si O Si Si O Si O Si O O Si O O Si Si O Si O O O Si O Si O O O O O O O O Si O O O Si O O O O O O Si O O O Si O O O O Hf Hf Hf O O Hf O Hf O Hf O O Hf O O Hf Hf O O Hf Hf O O Hf Hf O O O O Hf O O Hf O Hf O O Hf O O O O O O O Hf O O O O Hf Hf O O O O O Hf Hf O O O O O O O O Hf Hf B O O O O O Al O O B Al O Al B O O O B Al O", "tags": "10110101010010101001100110010000001010010001110011011111001011010101111012222222211112211112212111111122111221212121221211121121221112221212222211111111111111111111", "positions_angstrom": [[3.784, 10.253, 11.098], [0.029, 0.477, 6.045], [5.11, 3.192, 12.141], [1.422, 0.94, 9.662], [0.359, 4.674, 5.406], [9.51, 2.544, 10.766], [9.82, 3.483, 7.428], [8.871, 1.329, 11.595], [0.684, 6.24, 7.616], [6.984, 10.011, 11.755], [0.181, 1.954, 5.394], [3.672, 9.9, 7.698], [2.894, 6.56, 10.167], [10.15, 7.222, 5.417], [4.546, 3.907, 9.352], [7.643, 7.976, 5.495], [10.32, 6.159, 8.951], [6.54, 6.491, 7.293], [8.519, 3.264, 5.125], [6.352, 9.352, 7.76], [5.788, 8.264, 17.198], [5.299, 6.483, 8.305], [2.772, 0.63, 7.096], [3.615, 2.786, 12.558], [8.457, 10.292, 11.274], [7.267, 3.893, 7.348], [9.726, 9.904, 8.566], [2.118, 5.205, 10.582], [4.418, 3.445, 7.797], [9.18, 8.419, 5.922], [9.658, 9.838, 5.246], [4.358, 3.107, 6.226], [4.987, 6.878, 5.214], [2.139, 1.494, 8.324], [1.558, 5.144, 13.779], [1.559, 10.446, 6.254], [8.919, 6.292, 12.032], [0.732, 6.16, 5.986], [6.57, 6.749, 5.705], [4.724, 7.85, 9.232], [3.713, 6.039, 5.877], [9.44, 8.628, 7.541], [3.912, 6.239, 7.481], [5.302, 3.053, 10.516], [5.054, 9.586, 8.522], [7.06, 7.277, 15.333], [8.556, 4.02, 8.302], [9.779, 0.637, 7.49], [4.386, 0.003, 12.54], [10.39, 5.401, 13.906], [2.232, 6.563, 5.484], [0.4, 2.094, 10.128], [5.412, 5.306, 9.387], [0.646, 5.139, 9.93], [8.484, 3.163, 9.674], [9.292, 4.901, 12.712], [7.074, 5.351, 5.054], [8.817, 5.601, 8.626], [4.235, 7.564, 14.998], [9.993, 3.36, 5.817], [10.215, 7.512, 9.809], [2.477, 0.66, 10.835], [3.708, 4.437, 5.529], [0.657, 10.035, 9.341], [3.584, 1.677, 6.138], [9.442, 7.422, 16.515], [7.146, 3.866, 5.723], [3.041, 4.057, 9.956], [4.867, -0.061, 9.896], [8.574, 10.046, 9.67], [5.519, 7.278, 15.916], [5.812, 2.971, 5.493], [0.867, 2.0, 18.816], [0.813, 5.838, 22.56], [7.817, 5.838, 22.553], [4.316, 9.719, 21.082], [6.065, 1.883, 22.183], [7.816, 9.721, 21.084], [6.066, 3.354, 20.79], [9.568, 5.882, 20.597], [9.565, 1.883, 22.189], [2.142, -0.121, 16.747], [8.53, 5.804, 15.302], [7.969, 4.632, 18.878], [0.734, 8.773, 16.921], [6.067, 5.882, 20.597], [9.566, 3.354, 20.799], [4.346, 3.859, 16.987], [4.014, 7.486, 18.993], [4.375, 4.873, 18.94], [7.851, 8.747, 17.125], [7.816, 4.469, 21.08], [7.812, 3.031, 22.61], [2.903, 2.46, 17.454], [0.816, 4.471, 21.085], [7.936, 3.298, 17.286], [5.824, 2.68, 17.752], [7.763, 7.217, 18.496], [1.0, 3.437, 17.383], [2.523, 0.753, 18.492], [2.488, 4.876, 17.023], [4.598, 3.15, 15.153], [2.562, 0.634, 20.6], [2.565, 8.607, 20.799], [9.67, 0.85, 18.476], [0.87, -0.57, 18.883], [1.853, 3.768, 14.565], [0.814, 9.721, 21.086], [6.068, 0.631, 20.6], [5.672, 6.598, 18.684], [2.562, 5.885, 20.602], [7.972, 1.904, 18.801], [4.316, 4.47, 21.081], [8.139, 4.46, 13.76], [4.317, 5.836, 22.555], [9.443, 9.23, 12.016], [9.565, 8.605, 20.794], [4.316, 3.028, 22.608], [4.369, 0.026, 18.872], [6.066, 8.603, 20.793], [6.211, 0.845, 18.521], [7.752, -0.65, 18.937], [9.746, 2.336, 16.991], [0.815, 0.588, 22.56], [0.737, 4.72, 18.918], [9.49, 6.103, 18.46], [2.566, 1.883, 22.186], [9.547, -0.553, 17.004], [7.814, 8.28, 22.61], [0.812, 8.281, 22.611], [1.157, 9.39, 14.992], [5.632, 4.471, 12.988], [2.492, 6.286, 18.47], [2.564, 7.133, 22.187], [4.316, 8.278, 22.609], [0.816, 3.031, 22.613], [6.934, 0.197, 16.732], [7.816, 0.588, 22.559], [0.701, 7.276, 18.485], [4.315, 0.586, 22.554], [2.566, 3.356, 20.796], [9.565, 0.634, 20.603], [6.066, 7.132, 22.183], [9.565, 7.132, 22.183], [1.926, -0.027, 15.307], [9.564, 4.842, 16.793], [6.183, 2.142, 12.903], [1.898, 5.165, 12.202], [9.836, 3.692, 11.871], [6.574, -0.008, 14.486], [3.124, 2.548, 14.185], [2.426, 7.485, 16.594], [2.224, 6.435, 14.474], [2.944, 7.17, 15.348], [9.539, 7.709, 11.326], [5.143, 5.905, 16.766], [6.03, 0.363, 12.878], [6.909, 0.817, 15.462], [7.237, 2.157, 15.424], [7.082, 4.58, 15.903], [3.296, 8.688, 10.978], [3.606, 7.688, 10.16], [6.467, 3.471, 14.27], [2.402, 1.034, 14.668]]}, "run_times": ["melt and quench of 2 cells with the learned potential PET-MAD, 64 runs (164 atoms): 2,103 to 6,297 s each on 4 vCPUs (AMD EPYC, Intel Xeon).", "r²SCAN relaxation, 128 runs (164 atoms): 118 to 925 s each on 16 vCPUs (AMD EPYC, Intel Xeon).", "HSE06 single point, 4 runs (164 atoms): 369 to 558 s each on 16 vCPUs (AMD EPYC)."]}